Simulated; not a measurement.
{"formula": "Na6Nb8O15(PO4)5", "space_group": "R32", "property": "magnetic ground state among collinear orders", "method": {"name": "r²SCAN", "program": "dft", "known_error": "On insulators without a U in our tests, it told rightly whether a magnet has a net moment or is an antiferromagnet in 124 of 135, missed measured ordered moments by 0.4 μB on average, and gave an order to 9 of 22 that really have none. Its competing phases and elements may have used any of our builds. Put on one zero, their energies agreed within 0.13 meV per atom in nine of ten, but about one magnetic run in fifty ended in another state."}, "notes": ["The moments are spins alone, and a site's is that within a sphere whose radius is about 0.4 of its atom's shortest bond.", "A label such as Nb2 counts that element's sites, in the structure's order."], "caution": "Some of these results are doubtful; see the notes after them.", "structure": {"cell": {"a": 8.933, "c": 30.089}, "sites": [["Na", "9d", 0.7853, 0, 0], ["Na", "9e", 0.5748, 0, 0.5], ["Nb", "6c", 0, 0, 0.2634], ["Nb", "18f", 0.01, 0.243, 0.5633], ["P", "6c", 0, 0, 0.0955], ["P", "9d", 0.4393, 0, 0], ["O", "6c", 0, 0, 0.0457], ["O", "9e", 0.2335, 0, 0.5], ["O", "18f", 0.015, 0.8307, 0.4309], ["O", "18f", 0.0228, 0.1949, 0.7676], ["O", "18f", 0.0387, 0.2903, 0.6315], ["O", "18f", 0.059, 0.859, 0.3105], ["O", "18f", 0.076, 0.183, 0.1156]], "relaxed_in": "r²SCAN", "starting_structure": "a measured one from the Crystallography Open Database"}, "values": {"magnetic_order": "ferromagnetic", "kind_of_order_is_decided_in_this_method": false, "net_moment_μB_per_formula_unit": 1.0, "magnetisation_T": 0.017, "site_moments_μB": {"Nb2": 0.08}, "list_of_orders": [{"order": "parallel spins", "energy_meV_per_magnetic_atom": 0}, {"order": "no moments", "energy_meV_per_magnetic_atom": 10.9}]}, "ground_state": {"method": "r²SCAN", "program": "dft", "energy_above_hull_meV_per_atom": 0}, "notes_on_the_results": {"notes": ["No state with opposed spins was obtained to compare with parallel ones, so the kind of order isn't decided.", "By their coarse meshes of k-points, the list's energies can be several meV off.", "The pairs that O bridges at over 140° are Nb–O–Nb at 3.68 Å (147°) and 3.81 Å (178°).", "This is the lowest state found from nine collinear starts. The list's distances and energies, per magnetic atom, are from rougher runs with fewer k-points, on the structure relaxed from parallel spins. With the full k-points, and relaxed only where that promised a gain, the best other state lies 11.0 meV per magnetic atom higher. The atoms that count as magnetic here are 3/4 of the Nb.", "In r²SCAN, a gap as narrow as this crystal's is often half the real one, or less."]}}